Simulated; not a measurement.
{"formula": "Ta3N5", "space_group": "Cmcm", "property": "pair of antisites", "of": {"defect": "N and Ta on each other's sites", "ends_as": "another defect, in which an exchanged atom lies far from the site that it was given", "charge": 0}, "method": {"name": "r²SCAN supercell, relaxed in a fixed cell", "program": "dft", "known_error": "It wasn't checked against measurement; in seven tests a larger cell changed it by up to 0.34 eV, and may change it by more where the two atoms aren't neighbours or leave their sites."}, "notes": ["Two nearby atoms of unlike elements, from among N and Ta, were exchanged in a supercell of 80 atoms that repeats every 10.3 Å, and all atoms were relaxed in the fixed cell.", "Only the neutral defect was calculated, though in a crystal with a gap a charged one may cost less.", "An element's sites are numbered in the order in which the structure lists them.", "The values leave out spin–orbit coupling.", "The remaining notes are on the crystal's structure and ground state.", "The gap in r²SCAN is typically 20 to 30% too narrow, by our tests."], "caution": "Some of these results are doubtful; see the notes after them.", "values": {"energy_to_exchange_two_nearby_atoms_eV": 10.98}, "structure": {"cell": {"a": 3.873, "b": 10.261, "c": 10.296}, "sites": [["Ta", "4c", 0, 0.1968, 0.25], ["Ta", "8f", 0, 0.1333, 0.56], ["N", "4c", 0, 0.763, 0.25], ["N", "8f", 0, 0.047, 0.1188], ["N", "8f", 0, 0.3079, 0.0741]], "relaxed_in": "r²SCAN", "starting_structure": "a measured one from the Crystallography Open Database"}, "ground_state": {"method": "r²SCAN", "program": "dft", "energy_above_hull_meV_per_atom": 0, "magnetic_order": "none"}, "notes_on_the_results": {"notes": ["The cheapest pair that stays exchanged is N1–Ta2 (3.96 Å), whose exchange takes 10.98 eV.", "The exchanged Ta ends 2.9 Å from the site that it was given, so the energy is that of what the swap turns into, and not of a plain pair of antisites. The distances that shorten by 0.4 Å or more, to under 3.6 Å, are 1 Ta–Ta from 4.45 to 2.88 Å, 1 Ta–Ta from 5.90 to 2.90 Å, 2 N–Ta from 3.21 to 2.18 Å, 2 N–Ta from 2.69 to 2.20 Å, 2 Ta–Ta from 4.47 to 3.13 Å, 2 N–Ta from 5.03 to 2.25 Å and 11 more, which may include new bonds. Besides, 1 N and 1 Ta move by 0.6 to 2.9 Å.", "The crystal's gap in r²SCAN is 1.60 eV, and the swap leaves 6.0 electrons in it, about 1.1 eV above the valence band (from 0.7 to 1.3 eV in this cell). Further filled levels lie up to about 0.3 eV above the valence band. In so small a cell, the swap's energy can lie 0.5 eV from a lone one's.", "A learned potential (PET-OMat) gave DFT its first guess, and looked for other minima only for other pairs. N3–Ta2 (2.03 Å), N2–Ta1 (2.05 Å), N2–Ta2 (2.04 Å), N1–Ta2 (2.23 Å), N3–Ta2 (2.26 Å), N3–Ta1 (2.14 Å), N2–Ta2 (1.95 Å), N1–Ta1 (2.05 Å), N3–Ta1 (3.86 Å), N2–Ta2 (3.86 Å), N2–Ta1 (4.38 Å), N2–Ta1 (4.30 Å) and N3–Ta2 (4.28 Å) don't count, since on relaxing one of the two atoms goes back to its own site, or to another site of its element, or a like atom takes the site that it left. N2–Ta2 (3.79 Å) doesn't count, since in that potential one of the two atoms goes back to its own site. Further pairs were relaxed only with that potential, which puts N2–Ta2 (4.33 Å), N3–Ta2 (4.53 Å), N2–Ta1 (4.55 Å) and 4 more higher, though it can misrank them, but can't rule out N1–Ta2 (4.47 Å). The relaxation kept any symmetry that the pair has, which may be all that stops its atoms from going back."]}, "run_times": {"this_property": ["The learned potential PET-OMat, relaxations of a supercell with an antisite pair, 2 runs (80 atoms): 85 s (8 defect positions) and 3.2 min (15 defect positions) on 16 vCPUs (AMD EPYC).", "r²SCAN relaxation in a fixed cell, 17 runs (80 atoms, 6 k-points): from 76 s (4 steps) to 18 min (16 steps) on 16 vCPUs, summing to 2.2 h.", "r²SCAN single point, 28 runs (80 atoms): from 65 s to 4.0 min (both of those: 6 k-points, spin-polarised) on 16 vCPUs, summing to 44 min.", "r²SCAN single point, 2 runs (16 atoms): 5 s (30 k-points) and 10 s (135 k-points) on 4 vCPUs (AMD EPYC).", "Together these used 49 vCPU-hours.", "Its runs, timed or not, include those on the perfect crystal."]}}